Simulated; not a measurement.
{"formula": "Sm3Ir", "space_group": "Pnma", "property": "relaxed structure and formation energy", "method": {"name": "r²SCAN", "program": "our DFT code", "known_error": "On compounds of trivalent lanthanides with 4f in the core in our tests, it missed measured volumes by 1.5% and five formation enthalpies by 0.1 eV per atom on average. Its competing phases and elements may have used one too. Put on one zero, their energies agreed within 0.13 meV per atom in nine of ten, but about one magnetic run in fifty ended in another state."}, "notes": ["A learned potential took the relaxation's first steps, and DFT finished it. No distortion of lower symmetry was looked for, except any that an order of spins or orbitals brings, so the crystal may be unstable against one.", "The values with spin–orbit coupling rest on a further run, with no atom moved and the spins started along c. All the others leave it out. The coupling's change in the states at the Fermi level is from a coarse mesh of k-points, which in our tests left it up to 0.06 per eV per atom off.", "The hull is built from a list of measured and predicted phases of these elements, in the same method. Most of those were relaxed by a learned potential and then loosely by DFT, which in a few left the potential's cell as it was.", "The states at the Fermi level are averaged over about 0.1 eV.", "A label such as Sm1 counts that element's sites, in the structure's order.", "Our list of phases has no other structure of this formula, so none was compared.", "Sm is calculated as trivalent, with its 4f electrons held in the core, so their moment and levels are left out. Its PAW file is pslibrary's, regenerated with an added f projector that was set by agreement with VASP.", "Its values with spin–orbit coupling are our DFT code's without it, plus the changes that VASP finds in r²SCAN, since our DFT code can't add it with our PAW files that hold 4f electrons in the core."], "caution": "Some of these results are doubtful; see the notes after them.", "structure": {"cell": {"a": 7.28, "b": 9.674, "c": 6.478}, "sites": [["Sm", "4c", 0.0377, 0.25, 0.1402], ["Sm", "8d", 0.1724, 0.0655, 0.6755], ["Ir", "4c", 0.3815, 0.25, 0.9454]], "relaxed_in": "r²SCAN", "before_relaxation": {"source": "a calculated one from the Materials Project", "space_group": "Pnma", "cell": {"a": 7.283, "b": 9.695, "c": 6.487}, "sites": [["Sm", "4c", 0.0381, 0.25, 0.1403], ["Sm", "8d", 0.1712, 0.0651, 0.6754], ["Ir", "4c", 0.3807, 0.25, 0.9439]]}}, "values": {"formation_energy_eV_per_atom": -0.55, "energy_above_hull_meV_per_atom": 2, "band_gap_eV": 0.0, "states_at_fermi_level_per_eV_per_atom": 0.96, "unenhanced_sommerfeld_coefficient_mJ_per_K2_per_mol_of_atoms": 2.25, "density_g_per_cm3": 9.37, "volume_Å3_per_atom": 28.52, "magnetic_order_without_4f_moments": "ferromagnetic", "kind_of_order_is_decided_in_this_method": false, "net_moment_without_4f_moments_μB_per_formula_unit": 0.33, "formation_energy_with_spin_orbit_eV_per_atom": -0.558, "band_gap_with_spin_orbit_eV": 0.0, "states_at_fermi_level_with_spin_orbit_per_eV_per_atom": 0.87, "dimensions_of_bonding": 3, "is_polar": false, "nearest_neighbours_Å": {"Sm–Ir": 2.8}, "neighbours": {"Sm1": "2 Ir at 2.80 and 2.92 Å (140° apart) and 12 Sm at 3.62 to 4.02 Å [1 more Ir at 3.96 Å]", "Sm2": "3 Ir (1 at 2.88, 1 at 2.93 and 1 at 3.42 Å, the nearest two 100° apart) and 10 Sm at 3.57 to 3.80 Å", "Ir": "8 Sm (6 at 2.80 to 2.93 and 2 at 3.42 Å)"}, "lowest_mixture_of_other_formulas": [{"formula": "Sm5Ir2", "space_group": "C2/c", "share_of_atoms": 0.875, "formation_energy_eV_per_atom": -0.631, "structure_is_from": "the Materials Project"}, {"formula": "Sm", "share_of_atoms": 0.125}], "energy_above_that_mixture_meV_per_atom": 2}, "notes_on_the_results": {"notes": ["Its moments are too faint for the states to be ranked, so the kind of order isn't decided.", "Its only moments lie outside the 4f shells of Sm. The real crystal's order would be set by the 4f moments, which are left out.", "The formation energy is relative to rhombohedral Sm (with weak antiferromagnetic 5d moments in r²SCAN; another order or stacking of that metal may lie slightly lower) and fcc Ir.", "The relaxed crystal is itself among the listed phases, one from the Materials Project, and the Materials Project or the COD lists a sample in its space group.", "Formation energies here have false steps from one lanthanide to the next. The energy above the hull mostly cancels these steps. These calculations overstate the lanthanides' contraction.", "DFT often gives a metal weak moments, outside its 4f shells, that the real one lacks, so this one's may not be real. In the real crystal, ordered 4f spins can induce such weak moments, and set their order.", "Its lanthanide's own metal may have a lower magnetic order or stacking than we have counted, which could raise the energy above the hull slightly."]}, "run_times": {"relaxation_and_ground_state": ["The learned potential PET-OMat, first guess at the structure, which DFT may not use (16 atoms): 8 s on 4 vCPUs (Intel Xeon).", "Our DFT code, r²SCAN single point, 2 runs (16 atoms): 17 s (72 k-points, light settings) and 52 s (24 k-points, spin-polarised) on 4 vCPUs (AMD EPYC).", "Our DFT code, r²SCAN single point, 8 runs (16 atoms, spin-polarised): from 16 s (72 k-points, light settings) to 72 s (200 k-points) on 16 vCPUs (AMD EPYC), summing to 4.8 min.", "Our DFT code, r²SCAN relaxation (16 atoms, 90 k-points, spin-polarised, 6 steps): 62 s on 16 vCPUs (AMD EPYC).", "Our DFT code, r²SCAN single point (16 atoms, 72 k-points, spin-polarised, light settings): 3.3 min on 16 vCPUs (Intel Xeon).", "Our DFT code, r²SCAN single point with band energies (16 atoms, 200 k-points, bands at 116 k-points, spin-polarised): 1.8 min on 16 vCPUs (AMD EPYC)."]}}